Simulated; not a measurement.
{"material": "amorphous Ga₀.₇Zr₀.₃O₁.₆₅ on GaN", "family": "amorphous insulators on GaN and silicon carbide", "design": {"channel": "GaN", "host": "Ga", "guest": "Zr", "share": 0.3, "nitrogen": 0}, "what": "one periodic stack of amorphous Ga₀.₇Zr₀.₃O₁.₆₅ and GaN(0001), with two interfaces", "formula": "Ga152Zr14H18N120O85", "method": "Quenched from the melt with the learned potential PET-MAD, and partly relaxed in r²SCAN with the channel's inner planes held. The barriers use this stack's line-up, HSE06 edges for the channel, and dielectric-dependent PBE0 edges for the vibrating glass. The channel is two mirrored halves, whose backs are capped with hydrogen and face each other across a gap.", "check_against_measurements": {"summary": "Barriers for holes were compared with 18 photoemission values from three groups, mostly of simple oxides on GaN. A change of insulator within one group's values was 0.63 eV off, against 1.03 eV for predicting no change, but among the metal oxides alone it was hardly better than predicting no change. Barriers for electrons failed the same check (1.6 eV off, no better than no change), and oxynitrides, the interface's own dipole and the other properties are unchecked.", "properties": {"barrier for holes": {"bar": "missed, with an error in a change of 0.63 eV, where 0.5 was allowed and predicting no change gives 1.03", "least_change_taken_as_resolved": "0.65 eV"}}, "failed": {"barrier for electrons": "an error in a change of 1.63 eV, against a bar of 0.50 and 1.60 for predicting no change"}}, "known_limit": "Against 12 measured cases on GaN and SiC, ten of this method's conduction edges were within about 0.8 eV, as often high as low. MgO's was about 3 eV too low, and that of an oxide of Al and Ti 1.5 eV too high. So a change in the barrier for electrons between insulators was no better than predicting none.", "caveats": ["By our own rule, a cell is partly crystallised if its cations' strongest Bragg peak is over half a perfect crystal's. Glassy ones have 0.15 to 0.4 of it, and some lie between.", "The hybrid's gaps of these glasses can miss those of real films by about 2 eV either way. Silica's is 9.9 eV against a measured 8.9 (Afanas'ev and Stesmans, 2000), and MgO's barriers on GaN are 2.3 eV for holes and 0.1 for electrons, against a measured 1.2 and 2.8 (Supardan and colleagues, 2019)."], "against_photoemission": "This very pair wasn't compared. In the check's Ga₂O₃ on GaN, the insulator's conduction edge over the channel's valence edge is 0.38 eV below one group's measured value, and the barrier for holes is within 0.1 eV of one group's measured value. This design may miss by another amount.", "quench_ps": 13.8, "partly_crystallised": false, "strongest_bragg_peak_of_the_cations": 0.249, "barriers_ev": {"electrons": 0.919, "holes": 1.232}, "r2scan_gap_at_one_k_point_ev": 2.302, "largest_force_left_ev_angstrom": 0.112, "structure_from_learned_potential": {"lattice_angstrom": [[9.567, 5.524, 0.0], [-9.567, 5.524, 0.0], [0.0, 0.0, 46.935]], "sites_fractional": [["Ga", 0.0001, 0.4956, 0.5975], ["Ga", 0.1689, 0.8311, 0.5975], ["Ga", 0.0022, 0.9963, 0.5973], ["Ga", 0.1635, 0.3291, 0.5983], ["Ga", 0.3349, 0.6621, 0.5975], ["Ga", 0.3374, 0.1691, 0.5969], ["Ga", 0.5005, 0.4963, 0.5979], ["Ga", 0.6671, 0.8311, 0.597], ["Ga", 0.4993, 0.9956, 0.5986], ["Ga", 0.6655, 0.3288, 0.5973], ["Ga", 0.8362, 0.6627, 0.5984], ["Ga", 0.8337, 0.1646, 0.5987], ["N", 0.1681, 0.6638, 0.5843], ["N", 0.3354, 0.9999, 0.5844], ["N", 0.1668, 0.165, 0.5842], ["N", 0.3315, 0.4947, 0.5841], ["N", 0.4998, 0.8294, 0.5838], ["N", 0.5007, 0.333, 0.5831], ["N", 0.669, 0.6638, 0.5847], ["N", 0.8353, 0.9978, 0.5844], ["N", 0.6659, 0.1606, 0.5843], ["N", 0.8344, 0.4971, 0.5842], ["N", 0.0017, 0.8294, 0.5838], ["N", 0.9985, 0.3297, 0.584], ["Ga", 0.167, 0.6663, 0.5427], ["Ga", 0.334, 0.0002, 0.5427], ["Ga", 0.1667, 0.1668, 0.5426], ["Ga", 0.333, 0.4991, 0.5427], ["Ga", 0.4999, 0.833, 0.5425], ["Ga", 0.5001, 0.3336, 0.5422], ["Ga", 0.6671, 0.666, 0.5429], ["Ga", 0.8337, 0.0001, 0.5427], ["Ga", 0.6666, 0.1656, 0.5429], ["Ga", 0.8335, 0.4998, 0.5427], ["Ga", 0.0001, 0.8327, 0.5425], ["Ga", 0.9997, 0.3326, 0.5426], ["N", 0.0, 0.5, 0.5288], ["N", 0.1667, 0.8333, 0.5288], ["N", 0.0, 0.0, 0.5288], ["N", 0.1667, 0.3333, 0.5288], ["N", 0.3333, 0.6667, 0.5288], ["N", 0.3333, 0.1667, 0.5288], ["N", 0.5, 0.5, 0.5288], ["N", 0.6667, 0.8333, 0.5288], ["N", 0.5, 0.0, 0.5288], ["N", 0.6667, 0.3333, 0.5288], ["N", 0.8333, 0.6667, 0.5288], ["N", 0.8333, 0.1667, 0.5288], ["Ga", 0.0, 0.5, 0.4871], ["Ga", 0.1667, 0.8333, 0.4871], ["Ga", 0.0, 0.0, 0.4871], ["Ga", 0.1667, 0.3333, 0.4871], ["Ga", 0.3333, 0.6667, 0.4871], ["Ga", 0.3333, 0.1667, 0.4871], ["Ga", 0.5, 0.5, 0.4871], ["Ga", 0.6667, 0.8333, 0.4871], ["Ga", 0.5, 0.0, 0.4871], ["Ga", 0.6667, 0.3333, 0.4871], ["Ga", 0.8333, 0.6667, 0.4871], ["Ga", 0.8333, 0.1667, 0.4871], ["N", 0.1667, 0.6667, 0.4735], ["N", 0.3333, 1.0, 0.4735], ["N", 0.1667, 0.1667, 0.4735], ["N", 0.3333, 0.5, 0.4735], ["N", 0.5, 0.8333, 0.4735], ["N", 0.5, 0.3333, 0.4735], ["N", 0.6667, 0.6667, 0.4735], ["N", 0.8333, 1.0, 0.4735], ["N", 0.6667, 0.1667, 0.4735], ["N", 0.8333, 0.5, 0.4735], ["N", 0.0, 0.8333, 0.4735], ["N", 1.0, 0.3333, 0.4735], ["Ga", 0.1667, 0.6667, 0.4318], ["Ga", 0.3333, 1.0, 0.4318], ["Ga", 0.1667, 0.1667, 0.4318], ["Ga", 0.3333, 0.5, 0.4318], ["Ga", 0.5, 0.8333, 0.4318], ["Ga", 0.5, 0.3333, 0.4318], ["Ga", 0.6667, 0.6667, 0.4318], ["Ga", 0.8333, 1.0, 0.4318], ["Ga", 0.6667, 0.1667, 0.4318], ["Ga", 0.8333, 0.5, 0.4318], ["Ga", 0.0, 0.8333, 0.4318], ["Ga", 1.0, 0.3333, 0.4318], ["N", 0.0, 0.5, 0.4182], ["N", 0.1667, 0.8333, 0.4182], ["N", 0.0, 0.0, 0.4182], ["N", 0.1667, 0.3333, 0.4182], ["N", 0.3333, 0.6667, 0.4182], ["N", 0.3333, 0.1667, 0.4182], ["N", 0.5, 0.5, 0.4182], ["N", 0.6667, 0.8333, 0.4182], ["N", 0.5, 0.0, 0.4182], ["N", 0.6667, 0.3333, 0.4182], ["N", 0.8333, 0.6667, 0.4182], ["N", 0.8333, 0.1667, 0.4182], ["Ga", 0.0, 0.5, 0.3765], ["Ga", 0.1667, 0.8333, 0.3765], ["Ga", 0.0, 0.0, 0.3765], ["Ga", 0.1667, 0.3333, 0.3765], ["Ga", 0.3333, 0.6667, 0.3765], ["Ga", 0.3333, 0.1667, 0.3765], ["Ga", 0.5, 0.5, 0.3765], ["Ga", 0.6667, 0.8333, 0.3765], ["Ga", 0.5, 0.0, 0.3765], ["Ga", 0.6667, 0.3333, 0.3765], ["Ga", 0.8333, 0.6667, 0.3765], ["Ga", 0.8333, 0.1667, 0.3765], ["N", 0.1667, 0.6667, 0.3628], ["N", 0.3333, 1.0, 0.3628], ["N", 0.1667, 0.1667, 0.3628], ["N", 0.3333, 0.5, 0.3628], ["N", 0.5, 0.8333, 0.3628], ["N", 0.5, 0.3333, 0.3628], ["N", 0.6667, 0.6667, 0.3628], ["N", 0.8333, 1.0, 0.3628], ["N", 0.6667, 0.1667, 0.3628], ["N", 0.8333, 0.5, 0.3628], ["N", 0.0, 0.8333, 0.3628], ["N", 1.0, 0.3333, 0.3628], ["H", 0.3333, 1.0, 0.3411], ["H", 0.1667, 0.1667, 0.3411], ["H", 0.3333, 0.5, 0.3411], ["H", 0.5, 0.8333, 0.3411], ["H", 0.6667, 0.6667, 0.3411], ["H", 0.6667, 0.1667, 0.3411], ["H", 0.8333, 0.5, 0.3411], ["H", 0.0, 0.8333, 0.3411], ["H", 1.0, 0.3333, 0.3411], ["Ga", 0.0002, 0.5024, 0.9999], ["Ga", 0.171, 0.8408, 0.0005], ["Ga", 0.0012, 0.0007, 0.9997], ["Ga", 0.1669, 0.3376, 0.9995], ["Ga", 0.3315, 0.6658, 0.9995], ["Ga", 0.3366, 0.1731, 0.0001], ["Ga", 0.5014, 0.499, 0.0018], ["Ga", 0.6641, 0.8316, 0.9975], ["Ga", 0.4964, 0.0006, 0.9993], ["Ga", 0.6689, 0.3319, 0.0009], ["Ga", 0.8357, 0.6719, 0.0032], ["Ga", 0.8358, 0.1646, 0.9996], ["N", 0.1669, 0.67, 0.0128], ["N", 0.3358, 0.0058, 0.0141], ["N", 0.1668, 0.1702, 0.0128], ["N", 0.3329, 0.5006, 0.014], ["N", 0.4974, 0.8342, 0.0125], ["N", 0.5047, 0.3347, 0.0144], ["N", 0.6662, 0.6686, 0.0142], ["N", 0.8322, 0.9964, 0.0128], ["N", 0.6673, 0.1635, 0.0132], ["N", 0.8342, 0.5008, 0.014], ["N", 0.0048, 0.839, 0.0147], ["N", 0.9986, 0.335, 0.0134], ["Ga", 0.167, 0.6672, 0.055], ["Ga", 0.3342, 0.001, 0.0554], ["Ga", 0.1667, 0.1671, 0.0548], ["Ga", 0.3329, 0.5, 0.0554], ["Ga", 0.5, 0.8336, 0.0545], ["Ga", 0.5007, 0.3333, 0.0557], ["Ga", 0.6663, 0.6675, 0.0555], ["Ga", 0.8328, 0.9988, 0.0547], ["Ga", 0.6667, 0.1657, 0.055], ["Ga", 0.8336, 0.4997, 0.0556], ["Ga", 0.0014, 0.8349, 0.0558], ["Ga", 0.9997, 0.3334, 0.0551], ["N", 0.0, 0.5, 0.069], ["N", 0.1667, 0.8333, 0.069], ["N", 0.0, 0.0, 0.069], ["N", 0.1667, 0.3333, 0.069], ["N", 0.3333, 0.6667, 0.069], ["N", 0.3333, 0.1667, 0.069], ["N", 0.5, 0.5, 0.069], ["N", 0.6667, 0.8333, 0.069], ["N", 0.5, 0.0, 0.069], ["N", 0.6667, 0.3333, 0.069], ["N", 0.8333, 0.6667, 0.069], ["N", 0.8333, 0.1667, 0.069], ["Ga", 0.0, 0.5, 0.1107], ["Ga", 0.1667, 0.8333, 0.1107], ["Ga", 0.0, 0.0, 0.1107], ["Ga", 0.1667, 0.3333, 0.1107], ["Ga", 0.3333, 0.6667, 0.1107], ["Ga", 0.3333, 0.1667, 0.1107], ["Ga", 0.5, 0.5, 0.1107], ["Ga", 0.6667, 0.8333, 0.1107], ["Ga", 0.5, 0.0, 0.1107], ["Ga", 0.6667, 0.3333, 0.1107], ["Ga", 0.8333, 0.6667, 0.1107], ["Ga", 0.8333, 0.1667, 0.1107], ["N", 0.1667, 0.6667, 0.1243], ["N", 0.3333, 1.0, 0.1243], ["N", 0.1667, 0.1667, 0.1243], ["N", 0.3333, 0.5, 0.1243], ["N", 0.5, 0.8333, 0.1243], ["N", 0.5, 0.3333, 0.1243], ["N", 0.6667, 0.6667, 0.1243], ["N", 0.8333, 1.0, 0.1243], ["N", 0.6667, 0.1667, 0.1243], ["N", 0.8333, 0.5, 0.1243], ["N", 0.0, 0.8333, 0.1243], ["N", 1.0, 0.3333, 0.1243], ["Ga", 0.1667, 0.6667, 0.166], ["Ga", 0.3333, 1.0, 0.166], ["Ga", 0.1667, 0.1667, 0.166], ["Ga", 0.3333, 0.5, 0.166], ["Ga", 0.5, 0.8333, 0.166], ["Ga", 0.5, 0.3333, 0.166], ["Ga", 0.6667, 0.6667, 0.166], ["Ga", 0.8333, 1.0, 0.166], ["Ga", 0.6667, 0.1667, 0.166], ["Ga", 0.8333, 0.5, 0.166], ["Ga", 0.0, 0.8333, 0.166], ["Ga", 1.0, 0.3333, 0.166], ["N", 0.0, 0.5, 0.1796], ["N", 0.1667, 0.8333, 0.1796], ["N", 0.0, 0.0, 0.1796], ["N", 0.1667, 0.3333, 0.1796], ["N", 0.3333, 0.6667, 0.1796], ["N", 0.3333, 0.1667, 0.1796], ["N", 0.5, 0.5, 0.1796], ["N", 0.6667, 0.8333, 0.1796], ["N", 0.5, 0.0, 0.1796], ["N", 0.6667, 0.3333, 0.1796], ["N", 0.8333, 0.6667, 0.1796], ["N", 0.8333, 0.1667, 0.1796], ["Ga", 0.0, 0.5, 0.2213], ["Ga", 0.1667, 0.8333, 0.2213], ["Ga", 0.0, 0.0, 0.2213], ["Ga", 0.1667, 0.3333, 0.2213], ["Ga", 0.3333, 0.6667, 0.2213], ["Ga", 0.3333, 0.1667, 0.2213], ["Ga", 0.5, 0.5, 0.2213], ["Ga", 0.6667, 0.8333, 0.2213], ["Ga", 0.5, 0.0, 0.2213], ["Ga", 0.6667, 0.3333, 0.2213], ["Ga", 0.8333, 0.6667, 0.2213], ["Ga", 0.8333, 0.1667, 0.2213], ["N", 0.1667, 0.6667, 0.235], ["N", 0.3333, 1.0, 0.235], ["N", 0.1667, 0.1667, 0.235], ["N", 0.3333, 0.5, 0.235], ["N", 0.5, 0.8333, 0.235], ["N", 0.5, 0.3333, 0.235], ["N", 0.6667, 0.6667, 0.235], ["N", 0.8333, 1.0, 0.235], ["N", 0.6667, 0.1667, 0.235], ["N", 0.8333, 0.5, 0.235], ["N", 0.0, 0.8333, 0.235], ["N", 1.0, 0.3333, 0.235], ["H", 0.3333, 1.0, 0.2567], ["H", 0.1667, 0.1667, 0.2567], ["H", 0.3333, 0.5, 0.2567], ["H", 0.5, 0.8333, 0.2567], ["H", 0.6667, 0.6667, 0.2567], ["H", 0.6667, 0.1667, 0.2567], ["H", 0.8333, 0.5, 0.2567], ["H", 0.0, 0.8333, 0.2567], ["H", 1.0, 0.3333, 0.2567], ["O", 0.0764, 0.3574, 0.6905], ["O", 0.9852, 0.2647, 0.8559], ["O", 0.3103, 0.9354, 0.7918], ["Zr", 0.968, 0.6075, 0.6652], ["O", 0.0021, 0.0508, 0.8987], ["Zr", 0.8265, 0.5187, 0.9388], ["O", 0.7478, 0.3604, 0.8545], ["O", 0.485, 0.4091, 0.8715], ["Zr", 0.0879, 0.5196, 0.7418], ["O", 0.8558, 0.9232, 0.7767], ["Ga", 0.2411, 0.4027, 0.7149], ["O", 0.3575, 0.1939, 0.9613], ["O", 0.4021, 0.8771, 0.7386], ["O", 0.6794, 0.1568, 0.9087], ["O", 0.2191, 0.7875, 0.8551], ["O", 0.7827, 0.0458, 0.8695], ["O", 0.0105, 0.9795, 0.6366], ["Zr", 0.018, 0.1674, 0.9336], ["O", 0.3051, 0.9531, 0.6852], ["Ga", 0.0146, 0.7841, 0.7204], ["Zr", 0.0537, 0.9338, 0.775], ["Zr", 0.8269, 0.2647, 0.8824], ["Ga", 0.7252, 0.7649, 0.7548], ["Ga", 0.7818, 0.0007, 0.8007], ["O", 0.3354, 0.3475, 0.7367], ["O", 0.4706, 0.1596, 0.7384], ["O", 0.2233, 0.2551, 0.9172], ["O", 0.6132, 0.8128, 0.7379], ["Ga", 0.4585, 0.9243, 0.7763], ["Ga", 0.8541, 0.4659, 0.8236], ["O", 0.8301, 0.1519, 0.6378], ["Zr", 0.3605, 0.338, 0.8333], ["O", 0.3419, 0.484, 0.6791], ["O", 0.9986, 0.8181, 0.6829], ["O", 0.1466, 0.3278, 0.6381], ["Zr", 0.4308, 0.3537, 0.9273], ["O", 0.0045, 0.9984, 0.9591], ["O", 0.1396, 0.3409, 0.9604], ["O", 0.0414, 0.5277, 0.8273], ["O", 0.9294, 0.6854, 0.8636], ["O", 0.2549, 0.5232, 0.8682], ["Ga", 0.0933, 0.2601, 0.7835], ["O", 0.1044, 0.3524, 0.7512], ["O", 0.3198, 0.6355, 0.9598], ["O", 0.1828, 0.6694, 0.9065], ["O", 0.8671, 0.6872, 0.9649], ["O", 0.8582, 0.0154, 0.6792], ["Ga", 0.1781, 0.4949, 0.6596], ["Ga", 0.3391, 0.0366, 0.9405], ["O", 0.6648, 0.8242, 0.6369], ["O", 0.4846, 0.4943, 0.637], ["O", 0.6992, 0.3291, 0.9614], ["O", 0.6434, 0.3195, 0.6344], ["O", 0.8861, 0.76, 0.7469], ["Ga", 0.6275, 0.2932, 0.6712], ["O", 0.6592, 0.689, 0.6826], ["O", 0.4931, 0.0277, 0.9591], ["O", 0.0094, 0.4968, 0.6371], ["Ga", 0.0184, 0.1907, 0.6674], ["O", 0.4919, 0.9617, 0.6377], ["O", 0.6442, 0.8565, 0.822], ["Zr", 0.1974, 0.7506, 0.8096], ["Ga", 0.3285, 0.8163, 0.6596], ["O", 0.4791, 0.3361, 0.8043], ["Ga", 0.122, 0.4267, 0.841], ["O", 0.752, 0.3719, 0.7922], ["O", 0.404, 0.1684, 0.9095], ["O", 0.0069, 0.5159, 0.9591], ["O", 0.1399, 0.1254, 0.7847], ["Ga", 0.4718, 0.3162, 0.7273], ["O", 0.8623, 0.3509, 0.7424], ["O", 0.1082, 0.6306, 0.7741], ["O", 0.6484, 0.4845, 0.9169], ["Ga", 0.3628, 0.3361, 0.6608], ["Zr", 0.7216, 0.5204, 0.876], ["Ga", 0.5125, 0.6855, 0.8054], ["Ga", 0.4712, 0.5826, 0.8745], ["O", 0.6479, 0.0487, 0.7812], ["O", 0.9067, 0.9416, 0.8352], ["O", 0.0404, 0.8078, 0.8075], ["O", 0.1877, 0.8822, 0.9615], ["O", 0.8287, 0.1458, 0.96], ["O", 0.1707, 0.6532, 0.6766], ["Zr", 0.6708, 0.0182, 0.6634], ["Ga", 0.4905, 0.6492, 0.9464], ["O", 0.4815, 0.8052, 0.6816], ["O", 0.9034, 0.1946, 0.7945], ["O", 0.4892, 0.4896, 0.9628], ["O", 0.3895, 0.7475, 0.7962], ["O", 0.6487, 0.4526, 0.7449], ["Zr", 0.8239, 0.8226, 0.6627], ["Ga", 0.8939, 0.7689, 0.8333], ["O", 0.6107, 0.6289, 0.7812], ["O", 0.9961, 0.3215, 0.9131], ["O", 0.9486, 0.71, 0.9171], ["O", 0.1844, 0.8388, 0.6371], ["Ga", 0.5003, 0.6491, 0.6603], ["O", 0.7872, 0.4517, 0.6859], ["Ga", 0.9785, 0.0909, 0.8611], ["O", 0.4841, 0.3148, 0.6867], ["Ga", 0.7774, 0.2378, 0.7741], ["O", 0.3371, 0.653, 0.6375], ["O", 0.8582, 0.458, 0.9008], ["O", 0.4902, 0.7697, 0.8767], ["Ga", 0.3479, 0.9965, 0.7233], ["O", 0.2854, 0.5899, 0.7265], ["O", 0.4167, 0.5431, 0.914], ["Ga", 0.0191, 0.8482, 0.9438], ["Ga", 0.2143, 0.111, 0.8928], ["Zr", 0.1839, 0.0095, 0.6607], ["O", 0.6348, 0.8069, 0.9592], ["O", 0.2023, 0.3673, 0.8138], ["Ga", 0.0866, 0.7592, 0.8885], ["O", 0.454, 0.5545, 0.8332], ["O", 0.68, 0.6939, 0.871], ["O", 0.9828, 0.6047, 0.7173], ["O", 0.1966, 0.1622, 0.8562], ["Ga", 0.4505, 0.757, 0.7204], ["Ga", 0.6743, 0.1551, 0.9465], ["Ga", 0.64, 0.4699, 0.7872], ["O", 0.3258, 0.175, 0.6365], ["O", 0.1755, 0.938, 0.9083], ["Ga", 0.7923, 0.453, 0.7254], ["O", 0.6438, 0.1477, 0.6856], ["Ga", 0.3035, 0.7077, 0.8752], ["Ga", 0.6745, 0.8618, 0.8619], ["O", 0.8601, 0.6732, 0.6381], ["Zr", 0.146, 0.5049, 0.9335], ["O", 0.1777, 0.1738, 0.6797], ["O", 0.7689, 0.5803, 0.8205], ["O", 0.1618, 0.9303, 0.7381]]}, "structure_after_r2scan": {"lattice_angstrom": [[9.567, 5.524, 0.0], [-9.567, 5.524, 0.0], [0.0, 0.0, 46.935]], "sites_fractional": [["Ga", 0.9982, 0.4965, 0.5975], ["Ga", 0.168, 0.8324, 0.597], ["Ga", 0.9998, 0.9964, 0.597], ["Ga", 0.1643, 0.3314, 0.5979], ["Ga", 0.3334, 0.6633, 0.5975], ["Ga", 0.3346, 0.1684, 0.5967], ["Ga", 0.499, 0.4975, 0.5981], ["Ga", 0.6653, 0.8317, 0.597], ["Ga", 0.4978, 0.9954, 0.5982], ["Ga", 0.6649, 0.3304, 0.5975], ["Ga", 0.8351, 0.6632, 0.5982], ["Ga", 0.8348, 0.1663, 0.5993], ["N", 0.167, 0.6646, 0.5844], ["N", 0.335, 0.0009, 0.5841], ["N", 0.165, 0.1655, 0.584], ["N", 0.3315, 0.4968, 0.5839], ["N", 0.4985, 0.8297, 0.5837], ["N", 0.4998, 0.3333, 0.5836], ["N", 0.6679, 0.6645, 0.5849], ["N", 0.8335, 0.9989, 0.5845], ["N", 0.6661, 0.1619, 0.5849], ["N", 0.8338, 0.4983, 0.584], ["N", 0.0005, 0.8302, 0.5837], ["N", 0.9982, 0.3309, 0.5842], ["Ga", 0.1668, 0.6663, 0.5427], ["Ga", 0.334, 0.0004, 0.5425], ["Ga", 0.1664, 0.1668, 0.5425], ["Ga", 0.333, 0.4995, 0.5426], ["Ga", 0.4997, 0.8329, 0.5424], ["Ga", 0.5002, 0.3337, 0.5424], ["Ga", 0.667, 0.6661, 0.5429], ["Ga", 0.8334, 0.0004, 0.5428], ["Ga", 0.6668, 0.1658, 0.5431], ["Ga", 0.8336, 0.5001, 0.5426], ["Ga", 0.9999, 0.8327, 0.5424], ["Ga", 0.9995, 0.3328, 0.5427], ["N", 0.0, 0.5, 0.5288], ["N", 0.1667, 0.8333, 0.5288], ["N", 0.0, 0.0, 0.5288], ["N", 0.1667, 0.3333, 0.5288], ["N", 0.3333, 0.6667, 0.5288], ["N", 0.3333, 0.1667, 0.5288], ["N", 0.5, 0.5, 0.5288], ["N", 0.6667, 0.8333, 0.5288], ["N", 0.5, 0.0, 0.5288], ["N", 0.6667, 0.3333, 0.5288], ["N", 0.8333, 0.6667, 0.5288], ["N", 0.8333, 0.1667, 0.5288], ["Ga", 0.0, 0.5, 0.4871], ["Ga", 0.1667, 0.8333, 0.4871], ["Ga", 0.0, 0.0, 0.4871], ["Ga", 0.1667, 0.3333, 0.4871], ["Ga", 0.3333, 0.6667, 0.4871], ["Ga", 0.3333, 0.1667, 0.4871], ["Ga", 0.5, 0.5, 0.4871], ["Ga", 0.6667, 0.8333, 0.4871], ["Ga", 0.5, 0.0, 0.4871], ["Ga", 0.6667, 0.3333, 0.4871], ["Ga", 0.8333, 0.6667, 0.4871], ["Ga", 0.8333, 0.1667, 0.4871], ["N", 0.1667, 0.6667, 0.4735], ["N", 0.3333, 1.0, 0.4735], ["N", 0.1667, 0.1667, 0.4735], ["N", 0.3333, 0.5, 0.4735], ["N", 0.5, 0.8333, 0.4735], ["N", 0.5, 0.3333, 0.4735], ["N", 0.6667, 0.6667, 0.4735], ["N", 0.8333, 1.0, 0.4735], ["N", 0.6667, 0.1667, 0.4735], ["N", 0.8333, 0.5, 0.4735], ["N", 0.0, 0.8333, 0.4735], ["N", 1.0, 0.3333, 0.4735], ["Ga", 0.1667, 0.6667, 0.4318], ["Ga", 0.3333, 1.0, 0.4318], ["Ga", 0.1667, 0.1667, 0.4318], ["Ga", 0.3333, 0.5, 0.4318], ["Ga", 0.5, 0.8333, 0.4318], ["Ga", 0.5, 0.3333, 0.4318], ["Ga", 0.6667, 0.6667, 0.4318], ["Ga", 0.8333, 1.0, 0.4318], ["Ga", 0.6667, 0.1667, 0.4318], ["Ga", 0.8333, 0.5, 0.4318], ["Ga", 0.0, 0.8333, 0.4318], ["Ga", 1.0, 0.3333, 0.4318], ["N", 0.0, 0.5, 0.4182], ["N", 0.1667, 0.8333, 0.4182], ["N", 0.0, 0.0, 0.4182], ["N", 0.1667, 0.3333, 0.4182], ["N", 0.3333, 0.6667, 0.4182], ["N", 0.3333, 0.1667, 0.4182], ["N", 0.5, 0.5, 0.4182], ["N", 0.6667, 0.8333, 0.4182], ["N", 0.5, 0.0, 0.4182], ["N", 0.6667, 0.3333, 0.4182], ["N", 0.8333, 0.6667, 0.4182], ["N", 0.8333, 0.1667, 0.4182], ["Ga", 0.0, 0.5, 0.3765], ["Ga", 0.1667, 0.8333, 0.3765], ["Ga", 0.0, 0.0, 0.3765], ["Ga", 0.1667, 0.3333, 0.3765], ["Ga", 0.3333, 0.6667, 0.3765], ["Ga", 0.3333, 0.1667, 0.3765], ["Ga", 0.5, 0.5, 0.3765], ["Ga", 0.6667, 0.8333, 0.3765], ["Ga", 0.5, 0.0, 0.3765], ["Ga", 0.6667, 0.3333, 0.3765], ["Ga", 0.8333, 0.6667, 0.3765], ["Ga", 0.8333, 0.1667, 0.3765], ["N", 0.1667, 0.6667, 0.3628], ["N", 0.3333, 1.0, 0.3628], ["N", 0.1667, 0.1667, 0.3628], ["N", 0.3333, 0.5, 0.3628], ["N", 0.5, 0.8333, 0.3628], ["N", 0.5, 0.3333, 0.3628], ["N", 0.6667, 0.6667, 0.3628], ["N", 0.8333, 1.0, 0.3628], ["N", 0.6667, 0.1667, 0.3628], ["N", 0.8333, 0.5, 0.3628], ["N", 0.0, 0.8333, 0.3628], ["N", 1.0, 0.3333, 0.3628], ["H", 0.3333, 1.0, 0.3411], ["H", 0.1667, 0.1667, 0.3411], ["H", 0.3333, 0.5, 0.3411], ["H", 0.5, 0.8333, 0.3411], ["H", 0.6667, 0.6667, 0.3411], ["H", 0.6667, 0.1667, 0.3411], ["H", 0.8333, 0.5, 0.3411], ["H", 0.0, 0.8333, 0.3411], ["H", 1.0, 0.3333, 0.3411], ["Ga", 0.0001, 0.5032, 0.9997], ["Ga", 0.1705, 0.8416, 0.0002], ["Ga", 0.0009, 0.0013, 0.9997], ["Ga", 0.1664, 0.3384, 0.9997], ["Ga", 0.3315, 0.6664, 0.9995], ["Ga", 0.3364, 0.1739, 0.0001], ["Ga", 0.5005, 0.4993, 0.0019], ["Ga", 0.664, 0.8321, 0.9978], ["Ga", 0.4958, 0.0011, 0.9994], ["Ga", 0.6687, 0.3331, 0.0011], ["Ga", 0.835, 0.6725, 0.003], ["Ga", 0.8347, 0.1652, 0.9997], ["N", 0.1669, 0.6709, 0.0127], ["N", 0.3353, 0.0064, 0.0141], ["N", 0.1666, 0.1709, 0.0129], ["N", 0.3326, 0.5013, 0.0141], ["N", 0.4973, 0.835, 0.0126], ["N", 0.5043, 0.3354, 0.0145], ["N", 0.6657, 0.6688, 0.0143], ["N", 0.8322, 0.9974, 0.0129], ["N", 0.6668, 0.1642, 0.0133], ["N", 0.8347, 0.5021, 0.014], ["N", 0.0045, 0.8395, 0.0146], ["N", 0.998, 0.3357, 0.0134], ["Ga", 0.1669, 0.6674, 0.0549], ["Ga", 0.334, 0.001, 0.0553], ["Ga", 0.1666, 0.1673, 0.0548], ["Ga", 0.3328, 0.5, 0.0554], ["Ga", 0.4999, 0.8337, 0.0545], ["Ga", 0.5006, 0.3335, 0.0557], ["Ga", 0.6663, 0.6675, 0.0555], ["Ga", 0.8328, 0.999, 0.0547], ["Ga", 0.6665, 0.1657, 0.0551], ["Ga", 0.8338, 0.5, 0.0555], ["Ga", 0.0014, 0.835, 0.0557], ["Ga", 0.9996, 0.3336, 0.0551], ["N", 0.0, 0.5, 0.069], ["N", 0.1667, 0.8333, 0.069], ["N", 0.0, 0.0, 0.069], ["N", 0.1667, 0.3333, 0.069], ["N", 0.3333, 0.6667, 0.069], ["N", 0.3333, 0.1667, 0.069], ["N", 0.5, 0.5, 0.069], ["N", 0.6667, 0.8333, 0.069], ["N", 0.5, 0.0, 0.069], ["N", 0.6667, 0.3333, 0.069], ["N", 0.8333, 0.6667, 0.069], ["N", 0.8333, 0.1667, 0.069], ["Ga", 0.0, 0.5, 0.1107], ["Ga", 0.1667, 0.8333, 0.1107], ["Ga", 0.0, 0.0, 0.1107], ["Ga", 0.1667, 0.3333, 0.1107], ["Ga", 0.3333, 0.6667, 0.1107], ["Ga", 0.3333, 0.1667, 0.1107], ["Ga", 0.5, 0.5, 0.1107], ["Ga", 0.6667, 0.8333, 0.1107], ["Ga", 0.5, 0.0, 0.1107], ["Ga", 0.6667, 0.3333, 0.1107], ["Ga", 0.8333, 0.6667, 0.1107], ["Ga", 0.8333, 0.1667, 0.1107], ["N", 0.1667, 0.6667, 0.1243], ["N", 0.3333, 1.0, 0.1243], ["N", 0.1667, 0.1667, 0.1243], ["N", 0.3333, 0.5, 0.1243], ["N", 0.5, 0.8333, 0.1243], ["N", 0.5, 0.3333, 0.1243], ["N", 0.6667, 0.6667, 0.1243], ["N", 0.8333, 1.0, 0.1243], ["N", 0.6667, 0.1667, 0.1243], ["N", 0.8333, 0.5, 0.1243], ["N", 0.0, 0.8333, 0.1243], ["N", 1.0, 0.3333, 0.1243], ["Ga", 0.1667, 0.6667, 0.166], ["Ga", 0.3333, 1.0, 0.166], ["Ga", 0.1667, 0.1667, 0.166], ["Ga", 0.3333, 0.5, 0.166], ["Ga", 0.5, 0.8333, 0.166], ["Ga", 0.5, 0.3333, 0.166], ["Ga", 0.6667, 0.6667, 0.166], ["Ga", 0.8333, 1.0, 0.166], ["Ga", 0.6667, 0.1667, 0.166], ["Ga", 0.8333, 0.5, 0.166], ["Ga", 0.0, 0.8333, 0.166], ["Ga", 1.0, 0.3333, 0.166], ["N", 0.0, 0.5, 0.1796], ["N", 0.1667, 0.8333, 0.1796], ["N", 0.0, 0.0, 0.1796], ["N", 0.1667, 0.3333, 0.1796], ["N", 0.3333, 0.6667, 0.1796], ["N", 0.3333, 0.1667, 0.1796], ["N", 0.5, 0.5, 0.1796], ["N", 0.6667, 0.8333, 0.1796], ["N", 0.5, 0.0, 0.1796], ["N", 0.6667, 0.3333, 0.1796], ["N", 0.8333, 0.6667, 0.1796], ["N", 0.8333, 0.1667, 0.1796], ["Ga", 0.0, 0.5, 0.2213], ["Ga", 0.1667, 0.8333, 0.2213], ["Ga", 0.0, 0.0, 0.2213], ["Ga", 0.1667, 0.3333, 0.2213], ["Ga", 0.3333, 0.6667, 0.2213], ["Ga", 0.3333, 0.1667, 0.2213], ["Ga", 0.5, 0.5, 0.2213], ["Ga", 0.6667, 0.8333, 0.2213], ["Ga", 0.5, 0.0, 0.2213], ["Ga", 0.6667, 0.3333, 0.2213], ["Ga", 0.8333, 0.6667, 0.2213], ["Ga", 0.8333, 0.1667, 0.2213], ["N", 0.1667, 0.6667, 0.235], ["N", 0.3333, 1.0, 0.235], ["N", 0.1667, 0.1667, 0.235], ["N", 0.3333, 0.5, 0.235], ["N", 0.5, 0.8333, 0.235], ["N", 0.5, 0.3333, 0.235], ["N", 0.6667, 0.6667, 0.235], ["N", 0.8333, 1.0, 0.235], ["N", 0.6667, 0.1667, 0.235], ["N", 0.8333, 0.5, 0.235], ["N", 0.0, 0.8333, 0.235], ["N", 1.0, 0.3333, 0.235], ["H", 0.3333, 1.0, 0.2567], ["H", 0.1667, 0.1667, 0.2567], ["H", 0.3333, 0.5, 0.2567], ["H", 0.5, 0.8333, 0.2567], ["H", 0.6667, 0.6667, 0.2567], ["H", 0.6667, 0.1667, 0.2567], ["H", 0.8333, 0.5, 0.2567], ["H", 0.0, 0.8333, 0.2567], ["H", 1.0, 0.3333, 0.2567], ["O", 0.068, 0.3604, 0.6894], ["O", 0.9809, 0.2715, 0.8551], ["O", 0.2898, 0.9393, 0.7907], ["Zr", 0.9563, 0.6042, 0.6651], ["O", 0.0016, 0.0565, 0.8998], ["Zr", 0.8258, 0.5208, 0.939], ["O", 0.7454, 0.3626, 0.8544], ["O", 0.4827, 0.4139, 0.871], ["Zr", 0.0821, 0.5305, 0.7413], ["O", 0.8508, 0.9296, 0.7782], ["Ga", 0.231, 0.4084, 0.7147], ["O", 0.3584, 0.1964, 0.9614], ["O", 0.3935, 0.8836, 0.7385], ["O", 0.6732, 0.1674, 0.9091], ["O", 0.2182, 0.7894, 0.8553], ["O", 0.7814, 0.0554, 0.872], ["O", 0.0024, 0.979, 0.6363], ["Zr", 0.015, 0.1709, 0.9343], ["O", 0.3008, 0.9587, 0.6849], ["Ga", 0.0114, 0.7936, 0.7201], ["Zr", 0.0536, 0.9409, 0.7754], ["Zr", 0.8236, 0.2673, 0.8828], ["Ga", 0.7225, 0.7726, 0.7557], ["Ga", 0.7636, 0.0107, 0.7968], ["O", 0.3236, 0.3482, 0.7356], ["O", 0.4685, 0.1698, 0.7373], ["O", 0.2221, 0.2616, 0.9175], ["O", 0.606, 0.8193, 0.7399], ["Ga", 0.4426, 0.9324, 0.7763], ["Ga", 0.8463, 0.4688, 0.8233], ["O", 0.8406, 0.1553, 0.639], ["Zr", 0.3544, 0.3481, 0.8336], ["O", 0.3351, 0.4907, 0.6794], ["O", 0.9931, 0.821, 0.6824], ["O", 0.1547, 0.3352, 0.6377], ["Zr", 0.4295, 0.357, 0.9273], ["O", 0.0042, 0.0019, 0.9593], ["O", 0.1387, 0.3443, 0.9607], ["O", 0.0348, 0.5327, 0.8259], ["O", 0.9289, 0.6803, 0.8636], ["O", 0.2512, 0.5284, 0.8679], ["Ga", 0.0849, 0.2683, 0.7828], ["O", 0.0972, 0.3615, 0.7504], ["O", 0.3202, 0.6374, 0.9599], ["O", 0.1873, 0.6754, 0.9068], ["O", 0.8649, 0.6892, 0.9648], ["O", 0.8476, 0.0124, 0.6801], ["Ga", 0.1728, 0.5005, 0.6594], ["Ga", 0.3383, 0.0396, 0.9405], ["O", 0.6604, 0.8268, 0.6368], ["O", 0.4776, 0.4957, 0.637], ["O", 0.6993, 0.332, 0.9619], ["O", 0.6763, 0.345, 0.635], ["O", 0.8854, 0.7717, 0.7473], ["Ga", 0.618, 0.2994, 0.6703], ["O", 0.6526, 0.691, 0.6828], ["O", 0.4918, 0.029, 0.9592], ["O", 0.0089, 0.4998, 0.6372], ["Ga", 0.0058, 0.1923, 0.6659], ["O", 0.4915, 0.9662, 0.6374], ["O", 0.6421, 0.8718, 0.8213], ["Zr", 0.1866, 0.7542, 0.8102], ["Ga", 0.3235, 0.8206, 0.6597], ["O", 0.468, 0.3422, 0.804], ["Ga", 0.1177, 0.4353, 0.8408], ["O", 0.7411, 0.3792, 0.7918], ["O", 0.3989, 0.1703, 0.9095], ["O", 0.0073, 0.5189, 0.959], ["O", 0.128, 0.1309, 0.7848], ["Ga", 0.4646, 0.3244, 0.7262], ["O", 0.8552, 0.3625, 0.742], ["O", 0.1007, 0.6419, 0.7735], ["O", 0.6465, 0.4836, 0.9171], ["Ga", 0.3438, 0.3371, 0.6597], ["Zr", 0.7211, 0.5211, 0.8763], ["Ga", 0.5082, 0.6985, 0.806], ["Ga", 0.4778, 0.5916, 0.8744], ["O", 0.6332, 0.0595, 0.7799], ["O", 0.8862, 0.929, 0.8427], ["O", 0.032, 0.8159, 0.809], ["O", 0.1859, 0.8859, 0.9614], ["O", 0.8268, 0.148, 0.96], ["O", 0.1636, 0.6587, 0.6767], ["Zr", 0.6644, 0.0193, 0.664], ["Ga", 0.4911, 0.6518, 0.9464], ["O", 0.4789, 0.8133, 0.6821], ["O", 0.8923, 0.2032, 0.7924], ["O", 0.4869, 0.4909, 0.9629], ["O", 0.3821, 0.7602, 0.7972], ["O", 0.6389, 0.4623, 0.7448], ["Zr", 0.818, 0.8249, 0.6629], ["Ga", 0.8866, 0.7677, 0.8351], ["O", 0.6058, 0.6379, 0.7821], ["O", 0.9942, 0.3245, 0.9134], ["O", 0.9473, 0.7116, 0.9171], ["O", 0.186, 0.8478, 0.6364], ["Ga", 0.4945, 0.6504, 0.6604], ["O", 0.7757, 0.4568, 0.6865], ["Ga", 0.9779, 0.1011, 0.8625], ["O", 0.4717, 0.3169, 0.6854], ["Ga", 0.7669, 0.2486, 0.7727], ["O", 0.3344, 0.6592, 0.6377], ["O", 0.8599, 0.4639, 0.9009], ["O", 0.4966, 0.7763, 0.8754], ["Ga", 0.3435, 0.0057, 0.7227], ["O", 0.2797, 0.5976, 0.7265], ["O", 0.4188, 0.5483, 0.9137], ["Ga", 0.0177, 0.8518, 0.9434], ["Ga", 0.21, 0.1153, 0.8932], ["Zr", 0.1779, 0.0116, 0.6601], ["O", 0.636, 0.8081, 0.9595], ["O", 0.196, 0.3761, 0.813], ["Ga", 0.0857, 0.759, 0.8888], ["O", 0.4518, 0.5645, 0.833], ["O", 0.682, 0.6945, 0.8711], ["O", 0.9753, 0.6128, 0.7169], ["O", 0.189, 0.1697, 0.8567], ["Ga", 0.4461, 0.7648, 0.721], ["Ga", 0.6724, 0.1583, 0.9467], ["Ga", 0.6302, 0.4773, 0.7877], ["O", 0.3232, 0.1764, 0.6361], ["O", 0.1705, 0.9399, 0.908], ["Ga", 0.784, 0.4645, 0.7256], ["O", 0.6373, 0.1531, 0.684], ["Ga", 0.3096, 0.715, 0.8753], ["Ga", 0.6906, 0.8717, 0.8608], ["O", 0.8571, 0.6751, 0.6381], ["Zr", 0.1467, 0.5083, 0.9334], ["O", 0.1648, 0.1738, 0.6783], ["O", 0.7605, 0.5823, 0.8215], ["O", 0.1579, 0.9419, 0.7373]]}, "definitions": "The barrier for holes is the channel's valence edge less the insulator's, and that for electrons is the insulator's conduction edge less the channel's. By our own rule, the glass's valence edge passes over one filled level for every 20 anions, which in oxides usually puts it 0.2 to 0.7 eV under the highest, and with nitrogen can put it further. Its conduction edge passes over up to as many empty levels that are spread over fewer than ten atoms.", "run_times": ["r²SCAN and HSE06 on the channel's crystal (4 atoms): 11 s on 16 vCPUs (Intel Xeon).", "melt, quench and vibrations of the glass with PET-MAD, 6 runs (114 atoms): 2,698 to 2,878 s each on 4 vCPUs (AMD EPYC).", "r²SCAN relaxation of the glass in the DFT code, 6 runs (114 atoms): 90 to 799 s each on 16 vCPUs (AMD EPYC, Intel Xeon).", "levels of the glass in the DFT code, once with HSE06 and twice with dielectric-dependent PBE0, 6 runs (114 atoms): 331 to 737 s each on 16 vCPUs (AMD EPYC, Intel Xeon).", "melt and quench of the insulator on the channel with PET-MAD, 10 runs (299 atoms): 1,353 to 1,959 s each on 16 vCPUs (AMD EPYC).", "r²SCAN relaxation of the stack in the DFT code, 10 runs (389 atoms): 362 to 1,018 s each on 16 vCPUs (Intel Xeon)."]}